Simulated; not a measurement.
{"formula": "BaCaAu2In2", "space_group": "P-3m1", "property": "Bader charges", "method": {"name": "r²SCAN, with Bader's analysis of the density", "program": "our DFT code", "known_error": "In our tests on over 100 crystals, our DFT code's and VASP's mean charges of an element differed by 0.01 e in the median, and by about 0.3 e at most, in perchlorates, where our DFT code's match a calculation with all the electrons."}, "notes": ["A Bader charge is not an oxidation state: in a salt it's usually smaller, and in an alloy it also counts how the atoms share the space.", "Our own script averages the atoms' charges, and gives any maximum of the density on a bond between two like atoms of a non-metal or metalloid to those atoms.", "Electrons between the atoms, as in an electride, count as an atom's unless the density has a maximum there.", "The values leave out spin–orbit coupling."], "structure": {"cell": {"a": 4.871, "c": 8.042}, "sites": [["Ba", "1a", 0, 0, 0], ["Ca", "1b", 0, 0, 0.5], ["Au", "2d", "1/3", "2/3", 0.3081], ["In", "2d", "1/3", "2/3", 0.6966]], "relaxed_in": "r²SCAN", "starting_structure": "a calculated one from the Alexandria database"}, "values": {"mean_charges_e": {"Ba": 1.32, "Ca": 1.39, "Au": -1.33, "In": -0.02}, "mean_basin_volumes_Å3": {"Ba": 30.1, "Ca": 13.6, "Au": 33.4, "In": 27.4}}, "ground_state": {"method": "r²SCAN", "program": "our DFT code", "energy_above_hull_meV_per_atom": 24, "magnetic_order": "none"}, "run_times": {"this_property": ["Our DFT code, r²SCAN single point with Bader charges (6 atoms, 600 k-points): 15 s on 4 vCPUs (AMD EPYC)."]}}